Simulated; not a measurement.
{"material": "V(110) on Hf-ended SrHfO₃(010) (orthorhombic perovskite structure)", "family": "metal films on oxides and halides", "design": {"metal": "V(110)", "substrate": "SrHfO3(010):Hf"}, "interface": "V(110) on Hf-ended SrHfO₃(010) (orthorhombic perovskite structure)", "metal_structure": "bcc", "model": "A clean film on a clean face, at 0 K. It is strained to a common cell with at least six of its atoms to a layer, and never to a smaller one or a multiple of that, even where the two lattices match, so it usually meets the face at many different sites. The work of adhesion is the work to part them, or twice the metal's surface energy if that is less. The contact angle follows from it by the Young–Dupré equation.", "method": "r²SCAN+rVV10 with PAW at 450 eV, in the DFT code. The learned potential PET-MAD searched for the face's reconstruction and the film's placing, and DFT relaxed the lowest that it found, with the ceramic's lower half held and the film's outer layers rigid. There is no dipole correction. Each material's crystal and surface energy, and an insulator's band edges, were calculated once beforehand, and aren't among this design's timed runs.", "check_against_measurements": {"summary": "The work of adhesion was compared with published wetting, mostly read at second hand (Harding 1970, Ogino 1973, Li 1992, Gladkikh 2015, and others). Nearly all is of liquid drops, whose works were divided by 0.78, the median ratio of the liquids' measured tensions to the calculated surface energies. On 46 pairs, changes were 0.73 J/m² off, against 0.84 for predicting none, but changes of substrate alone were no better than predicting none, and Fe, Co and Ni on silica came out about 1 J/m² too low. So the least change is supported only for a change of metal. A single contact angle, fitted to all pairs, does better, at 0.60. Pairs that reacted in the laboratory were left out, though some are allowed here, such as Ti on MgO. The angle was not scored, and the height and the barrier are unchecked. Three pairs that were found later, on Y₂O₃ and BaTiO₃, were missed by 0.4 to 0.6 J/m², and leave those figures nearly as they are. Only 16 of the listed crystals were compared, so the rest are unchecked, as are films of Sb, Bi and compounds.", "properties": {"work of adhesion": {"bar": "missed, with an error in a change of 0.73 J/m² where at most 0.45 was allowed, and 73% of signs right where 80% were needed", "least_change_taken_as_resolved": "0.8 J/m²"}}, "failed": {"a work of adhesion's change between two substrates": "an error in a change of 0.68 J/m², against a bar of 0.45 and 0.60 for predicting no change"}}, "warnings": ["This face's ending names its highest atoms, or an ionic crystal's highest cation, which needn't make up its whole outer plane."], "work_of_adhesion_J_per_m2": 2.04, "work_to_part_J_per_m2": 2.04, "work_to_part_before_sides_relax_J_per_m2": 3.83, "work_to_part_by_PET_MAD_J_per_m2": 1.61, "given_back_as_sides_relax_J_per_m2": {"film": 0.46, "ceramic": 1.33}, "contact_angle_degrees": 108, "metal_surface_energy_J_per_m2": 2.92, "ceramic_surface_energy_mean_of_both_faces_J_per_m2": 1.52, "first_layer_above_highest_ceramic_atom_angstrom": 1.45, "first_layer_to_nearest_ceramic_atom": {"V–Sr": {"least_angstrom": 4.08, "mean_angstrom": 4.65, "film_atoms": 16, "film_atoms_near_the_least": 8, "near_means_within_angstrom": 0.35}, "V–O": {"least_angstrom": 1.92, "mean_angstrom": 2.45, "film_atoms": 16, "film_atoms_near_the_least": 10, "near_means_within_angstrom": 0.35}, "V–Hf": {"least_angstrom": 2.66, "mean_angstrom": 2.9, "film_atoms": 16, "film_atoms_near_the_least": 12, "near_means_within_angstrom": 0.35}}, "in_the_top_angstrom_of_a_cell_of_the_bare_face": "4 O and 2 Hf", "area_angstrom2": 99.8, "film_principal_strains": [0.0254, -0.0287], "angle_as_laid_between_film_shortest_in_plane_bond_and_face_shortest_repeat_degrees": 33.8, "k_mesh": [5, 2, 1], "electron_barrier_with_HSE06_edges_eV": 1.58, "ceramic_HSE06_gap_on_its_mesh_eV": 5.88, "barrier_range_over_the_middle_atoms_eV": 0.88, "barrier_definition": "The bulk's HSE06 conduction edge, lined up on the electrostatic potential at the slab's middle atoms, less the slab's r²SCAN+rVV10 Fermi level. The range is the span of those atoms' line-ups. That span is between single sites of a thin, relaxed slab, and isn't the mean's error. In 173 test designs the innermost atoms alone moved the mean by at most about 0.25 eV.", "bulk_HSE06_and_r2SCAN_edges_seconds_on_16_CPUs": 79, "crystals": ["SrHfO₃ is indexed in Pnma, with a = 5.781 Å, b = 8.139 Å, c = 5.754 Å, as DFT relaxed it. It started from the Materials Project's entry mp-3378, which PET-MAD relaxed first."], "structure_relaxed_by_PET_MAD": {"cell_angstrom": [[0.0, 5.781, 0.0], [-17.261, 0.0, 0.0], [0.0, 0.0, 25.79]], "elements": ["Sr", "Sr", "Sr", "Sr", "Sr", "Sr", "O", "O", "O", "O", "O", "O", "O", "O", "O", "O", "O", "O", "Hf", "Hf", "Hf", "Hf", "Hf", "Hf", "O", "O", "O", "O", "O", "O", "Sr", "Sr", "Sr", "Sr", "Sr", "Sr", "O", "O", "O", "O", "O", "O", "O", "O", "O", "O", "O", "O", "Hf", "Hf", "Hf", "Hf", "Hf", "Hf", "O", "O", "O", "O", "O", "O", "V", "V", "V", "V", "V", "V", "V", "V", "V", "V", "V", "V", "V", "V", "V", "V", "V", "V", "V", "V", "V", "V", "V", "V", "V", "V", "V", "V", "V", "V", "V", "V", "V", "V", "V", "V", "V", "V", "V", "V", "V", "V", "V", "V", "V", "V", "V", "V", "V", "V", "V", "V", "V", "V", "V", "V", "V", "V", "V", "V", "V", "V", "V", "V"], "positions_angstrom": [[-11.607, 5.559, 5.641], [-5.853, 5.559, 5.641], [-0.099, 5.559, 5.641], [-8.531, 2.668, 5.642], [-2.777, 2.668, 5.642], [-14.285, 2.668, 5.642], [-6.136, 3.041, 5.5], [-0.382, 3.041, 5.5], [-11.89, 3.041, 5.5], [-8.248, 0.15, 5.5], [-2.494, 0.15, 5.5], [-14.002, 0.15, 5.5], [-9.842, 4.096, 7.228], [-4.088, 4.096, 7.228], [-15.596, 4.096, 7.228], [-10.296, 1.206, 7.228], [-4.542, 1.206, 7.228], [-16.049, 1.206, 7.228], [-8.638, 5.756, 7.483], [-2.884, 5.756, 7.483], [-14.391, 5.756, 7.483], [-11.5, 2.865, 7.483], [-5.747, 2.865, 7.483], [-17.254, 2.865, 7.483], [-7.004, 4.524, 7.822], [-1.251, 4.524, 7.822], [-12.758, 4.524, 7.822], [-7.38, 1.633, 7.822], [-1.626, 1.633, 7.822], [-13.134, 1.633, 7.822], [-8.62, 2.966, 9.484], [-2.816, 3.084, 9.535], [-14.41, 3.026, 9.593], [-5.787, 0.179, 9.561], [0.032, 0.022, 9.633], [-11.529, 0.242, 9.465], [-9.103, 5.715, 9.581], [-3.344, 5.573, 9.655], [-14.766, 5.782, 9.565], [-11.036, 2.766, 9.587], [-5.297, 2.694, 9.631], [-16.919, 2.934, 9.616], [-7.392, 1.531, 11.548], [-1.588, 1.542, 10.955], [-13.162, 1.754, 11.512], [-7.157, 4.388, 10.905], [-1.286, 4.514, 11.811], [-12.696, 4.559, 10.961], [-11.566, 3.014, 11.579], [-5.907, 3.0, 11.582], [-17.274, 2.694, 11.699], [-8.627, -0.093, 11.599], [-2.833, 0.164, 11.631], [-14.252, -0.045, 11.567], [-10.282, 1.232, 11.953], [-4.825, 0.955, 12.215], [-16.113, 0.929, 11.877], [-9.78, 4.002, 12.471], [-4.004, 3.863, 12.233], [-15.504, 3.929, 11.786], [-6.705, 6.703, 13.66], [-4.594, 5.176, 13.755], [-10.994, 6.601, 13.752], [-8.913, 5.064, 14.166], [-6.72, 3.865, 14.185], [-4.379, 8.052, 13.782], [-15.588, 6.788, 13.828], [-13.228, 5.073, 14.14], [-11.093, 3.684, 14.184], [-8.94, 8.073, 13.621], [-19.514, 6.824, 14.224], [-17.608, 5.291, 13.629], [-15.368, 3.84, 13.69], [-13.247, 7.888, 13.737], [-19.607, 3.836, 13.688], [-17.449, 8.326, 14.374], [-6.68, 8.056, 15.952], [-4.538, 6.657, 15.98], [-11.052, 8.014, 16.013], [-8.876, 6.697, 15.972], [-6.703, 5.241, 16.01], [-4.579, 3.772, 15.986], [-15.34, 8.126, 16.062], [-13.245, 6.649, 16.002], [-11.048, 5.195, 16.062], [-8.875, 3.722, 16.044], [-19.689, 8.154, 16.07], [-17.497, 6.659, 16.099], [-15.358, 5.252, 15.999], [-13.218, 3.731, 16.038], [-19.72, 5.209, 15.996], [-17.516, 3.913, 16.098], [-6.728, 6.663, 18.186], [-4.57, 5.218, 18.186], [-11.043, 6.663, 18.186], [-8.886, 5.218, 18.186], [-6.728, 3.773, 18.186], [-4.57, 8.109, 18.186], [-15.359, 6.663, 18.186], [-13.201, 5.218, 18.186], [-11.043, 3.773, 18.186], [-8.886, 8.109, 18.186], [-19.674, 6.663, 18.186], [-17.516, 5.218, 18.186], [-15.359, 3.773, 18.186], [-13.201, 8.109, 18.186], [-19.674, 3.773, 18.186], [-17.516, 8.109, 18.186], [-6.728, 8.109, 20.29], [-4.57, 6.663, 20.29], [-11.043, 8.109, 20.29], [-8.886, 6.663, 20.29], [-6.728, 5.218, 20.29], [-4.57, 3.773, 20.29], [-15.359, 8.109, 20.29], [-13.201, 6.663, 20.29], [-11.043, 5.218, 20.29], [-8.886, 3.773, 20.29], [-19.674, 8.109, 20.29], [-17.516, 6.663, 20.29], [-15.359, 5.218, 20.29], [-13.201, 3.773, 20.29], [-19.674, 5.218, 20.29], [-17.516, 3.773, 20.29]]}, "structure_relaxed_by_DFT": {"cell_angstrom": [[0.0, 5.781, 0.0], [-17.261, 0.0, 0.0], [0.0, 0.0, 25.79]], "elements": ["Sr", "Sr", "Sr", "Sr", "Sr", "Sr", "O", "O", "O", "O", "O", "O", "O", "O", "O", "O", "O", "O", "Hf", "Hf", "Hf", "Hf", "Hf", "Hf", "O", "O", "O", "O", "O", "O", "Sr", "Sr", "Sr", "Sr", "Sr", "Sr", "O", "O", "O", "O", "O", "O", "O", "O", "O", "O", "O", "O", "Hf", "Hf", "Hf", "Hf", "Hf", "Hf", "O", "O", "O", "O", "O", "O", "V", "V", "V", "V", "V", "V", "V", "V", "V", "V", "V", "V", "V", "V", "V", "V", "V", "V", "V", "V", "V", "V", "V", "V", "V", "V", "V", "V", "V", "V", "V", "V", "V", "V", "V", "V", "V", "V", "V", "V", "V", "V", "V", "V", "V", "V", "V", "V", "V", "V", "V", "V", "V", "V", "V", "V", "V", "V", "V", "V", "V", "V", "V", "V"], "positions_angstrom": [[-11.607, 5.559, 5.641], [-5.853, 5.559, 5.641], [-0.099, 5.559, 5.641], [-8.531, 2.668, 5.642], [-2.777, 2.668, 5.642], [-14.285, 2.668, 5.642], [-6.136, 3.041, 5.5], [-0.382, 3.041, 5.5], [-11.89, 3.041, 5.5], [-8.248, 0.15, 5.5], [-2.494, 0.15, 5.5], [-14.002, 0.15, 5.5], [-9.842, 4.096, 7.228], [-4.088, 4.096, 7.228], [-15.596, 4.096, 7.228], [-10.296, 1.206, 7.228], [-4.542, 1.206, 7.228], [-16.049, 1.206, 7.228], [-8.638, 5.756, 7.483], [-2.884, 5.756, 7.483], [-14.391, 5.756, 7.483], [-11.5, 2.865, 7.483], [-5.747, 2.865, 7.483], [-17.254, 2.865, 7.483], [-7.004, 4.524, 7.822], [-1.251, 4.524, 7.822], [-12.758, 4.524, 7.822], [-7.38, 1.633, 7.822], [-1.626, 1.633, 7.822], [-13.134, 1.633, 7.822], [-8.622, 2.934, 9.479], [-2.798, 3.106, 9.542], [-14.431, 2.996, 9.57], [-5.79, 0.192, 9.569], [0.048, 0.001, 9.63], [-11.552, 0.257, 9.456], [-9.128, 5.743, 9.56], [-3.354, 5.59, 9.657], [-14.772, 5.803, 9.538], [-11.013, 2.771, 9.561], [-5.277, 2.712, 9.63], [-16.921, 2.956, 9.588], [-7.346, 1.485, 11.433], [-1.553, 1.527, 10.895], [-13.124, 1.722, 11.406], [-7.198, 4.369, 10.836], [-1.319, 4.485, 11.737], [-12.73, 4.514, 10.849], [-11.577, 3.018, 11.529], [-5.938, 3.036, 11.575], [-17.271, 2.704, 11.682], [-8.638, -0.074, 11.57], [-2.802, 0.201, 11.633], [-14.223, -0.071, 11.547], [-10.261, 1.261, 11.922], [-4.817, 0.947, 12.216], [-16.064, 0.966, 11.806], [-9.814, 4.019, 12.438], [-4.03, 3.843, 12.229], [-15.516, 3.951, 11.736], [-6.654, 6.638, 13.636], [-4.612, 5.155, 13.736], [-11.046, 6.65, 13.739], [-8.905, 5.043, 14.128], [-6.719, 3.751, 14.206], [-4.388, 8.04, 13.757], [-15.651, 6.749, 13.77], [-13.269, 5.198, 14.167], [-11.159, 3.749, 14.115], [-9.016, 8.1, 13.641], [-19.528, 6.77, 14.218], [-17.647, 5.232, 13.654], [-15.359, 3.821, 13.642], [-13.279, 7.979, 13.775], [-19.672, 3.818, 13.662], [-17.462, 8.334, 14.347], [-6.694, 8.033, 15.934], [-4.568, 6.631, 15.944], [-11.08, 8.053, 15.941], [-8.915, 6.692, 15.91], [-6.708, 5.242, 15.978], [-4.581, 3.746, 15.939], [-15.371, 8.127, 15.981], [-13.252, 6.672, 15.969], [-11.08, 5.216, 15.997], [-8.886, 3.721, 15.971], [-19.714, 8.131, 16.034], [-17.517, 6.646, 16.048], [-15.388, 5.252, 15.941], [-13.263, 3.74, 15.994], [-19.739, 5.196, 15.981], [-17.529, 3.881, 16.046], [-6.753, 6.659, 18.054], [-4.595, 5.214, 18.054], [-11.068, 6.659, 18.054], [-8.91, 5.214, 18.054], [-6.753, 3.768, 18.054], [-4.595, 8.104, 18.054], [-15.383, 6.659, 18.054], [-13.226, 5.214, 18.054], [-11.068, 3.768, 18.054], [-8.91, 8.104, 18.054], [-19.699, 6.659, 18.054], [-17.541, 5.214, 18.054], [-15.383, 3.768, 18.054], [-13.226, 8.104, 18.054], [-19.699, 3.768, 18.054], [-17.541, 8.104, 18.054], [-6.753, 8.104, 20.158], [-4.595, 6.659, 20.158], [-11.068, 8.104, 20.158], [-8.91, 6.659, 20.158], [-6.753, 5.214, 20.158], [-4.595, 3.769, 20.158], [-15.383, 8.104, 20.158], [-13.226, 6.659, 20.158], [-11.068, 5.214, 20.158], [-8.91, 3.769, 20.158], [-19.699, 8.104, 20.158], [-17.541, 6.659, 20.158], [-15.383, 5.214, 20.158], [-13.226, 3.769, 20.158], [-19.699, 5.214, 20.158], [-17.541, 3.769, 20.158]]}, "notes_on_the_results": {"warnings": ["The ceramic's top, from which the height is taken, is at its highest O, and 0.63 Å above the bare face's. Of the atoms in its outer 1 Å, 6 of 12 O have risen by 0.11 to 0.63 Å, 2 of 6 Hf have risen by 0.13 to 0.18 Å and 3 of 12 O have sunk by 0.41 to 0.48 Å. The rest have kept their heights within 0.1 Å."]}, "run_times": ["search of a film's placings with PET-MAD (124 atoms): 74 s on 16 vCPUs (Intel Xeon).", "r²SCAN+rVV10 relaxation of a slab, 5 runs (60 to 124 atoms): 104 to 804 s each on 16 vCPUs (AMD EPYC, Intel Xeon).", "r²SCAN+rVV10 levels of a slab (124 atoms): 135 s on 16 vCPUs (AMD EPYC)."]}